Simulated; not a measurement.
{"formula": "C15H13N3O3", "space_group": "P-1", "property": "effective masses", "method": {"name": "r²SCAN+rVV10 without spin–orbit coupling or phonons, as the bare bands' conductivity masses, averaged over each edge's carriers at 300 K", "program": "The DFT code and BoltzTraP2 26.3.1"}, "notes": ["A carrier's mass is the harmonic mean over directions.", "The distance to the next band is the least at one k-point, among the states within 0.1 eV of the edge.", "A density-of-states mass gives the effective density of states at 300 K, and can lie under the conductivity mass where a band isn't parabolic.", "Values are capped at 50 mₑ. A heavier mass is only rough, and the interpolation's noise can make it far too light.", "Coordinates of k are in the reciprocal axes of the conventional cell."], "caution": "The crystal's structure or ground state is in some doubt; see the notes after the results.", "values": {"electron_mass_mₑ": "over 50", "electron_masses_by_direction_mₑ": {"at 10° from [01−1]": "over 50", "at 17° from [1−10]": "over 50", "at 21° from [111]": "over 50"}, "electron_density_of_states_mass_mₑ": 21, "effective_density_of_conduction_states_at_300_K_per_cm3": 2.4e+21, "conduction_bottom_at": "zone-boundary point k = (0.5, 0.5, 0)", "distance_to_the_next_conduction_band_eV": 0.1, "hole_mass_mₑ": 9.9, "hole_masses_by_direction_mₑ": {"at 2° from b": 3.4, "at 3° from the normal to the bc plane": "over 50", "at 9° from the normal to the ab plane": "over 50"}, "hole_density_of_states_mass_mₑ": 10, "effective_density_of_valence_states_at_300_K_per_cm3": 7.9e+20, "valence_top_at": "zone-boundary point k = (0, 0, 0.5)", "distance_to_the_next_valence_band_eV": 0.16}, "structure": {"cell": {"a": 6.778, "b": 9.612, "c": 11.086, "alpha": 71.92, "beta": 79.43, "gamma": 74.06}, "sites": [["C", "2i", 0.0217, 0.2862, 0.4509], ["C", "2i", 0.0474, 0.6672, 0.4368], ["C", "2i", 0.1004, 0.3012, 0.6512], ["C", "2i", 0.1796, 0.9811, 0.172], ["C", "2i", 0.2243, 0.211, 0.4288], ["C", "2i", 0.229, 0.5911, 0.3811], ["C", "2i", 0.306, 0.2254, 0.6285], ["C", "2i", 0.3229, 0.7161, 0.9651], ["C", "2i", 0.3262, 0.5166, 0.1766], ["C", "2i", 0.325, 0.2169, 0.992], ["C", "2i", 0.3648, 0.1812, 0.5175], ["C", "2i", 0.4036, 0.8294, 0.876], ["C", "2i", 0.4072, 0.3309, 0.9043], ["C", "2i", 0.4163, 0.6354, 0.0763], ["C", "2i", 0.4208, 0.1359, 0.1024], ["H", "2i", 0.0436, 0.0746, 0.1631], ["H", "2i", 0.1517, 0.8899, 0.2552], ["H", "2i", 0.1886, 0.6884, 0.9466], ["H", "2i", 0.1874, 0.1945, 0.9731], ["H", "2i", 0.2154, 0.9413, 0.0865], ["H", "2i", 0.24, 0.4644, 0.1362], ["H", "2i", 0.2725, 0.1751, 0.3423], ["H", "2i", 0.3335, 0.8917, 0.7884], ["H", "2i", 0.329, 0.3954, 0.8202], ["H", "2i", 0.3816, 0.5427, 0.4103], ["H", "2i", 0.4144, 0.2008, 0.6972], ["H", "2i", 0.4466, 0.4305, 0.2284], ["H", "2i", 0.523, 0.1233, 0.4973], ["O", "2i", 0.0512, 0.7133, 0.7444], ["O", "2i", 0.3, 0.6211, 0.6169], ["O", "2i", 0.3519, 0.024, 0.1949], ["N", "2i", 0.0137, 0.3546, 0.7527], ["N", "2i", 0.1176, 0.6811, 0.6432], ["N", "2i", 0.1813, 0.5818, 0.2713]], "relaxed_in": "r²SCAN+rVV10", "starting_structure": "a measured one from the Crystallography Open Database"}, "ground_state": {"method": "r²SCAN+rVV10", "program": "dft", "energy_above_hull_meV_per_atom": 333, "magnetic_order": "none"}, "notes_on_the_results": {"notes": ["The conduction band comes within 0.02 eV of its bottom at the zone-boundary point k = (0, 0, 0.5) too.", "Electrons, whose edge lies at the zone-boundary point k = (0.5, 0.5, 0): 120 mₑ at 10° from [01−1], 410 at 17° from [1−10] and 2000 at 21° from [111], with a harmonic mean of 270. Their band comes within 0.02 eV of that edge at the zone-boundary point k = (0, 0, 0.5), where the gap counts as direct. Their density-of-states mass, with all bands and valleys, is 20.8 mₑ. At the edge's own wavevector, the next band lies 0.11 eV higher. Among the states within 0.1 eV of the edge, that vertical distance falls to about 0.10 eV.", "Holes, whose edge lies at the zone-boundary point k = (0, 0, 0.5): 3.41 mₑ at 2° from b, 110 at 3° from the normal to the bc plane and 540 at 9° from the normal to the ab plane, with a harmonic mean of 9.86. Their density-of-states mass, with all bands and valleys, is 9.99 mₑ. At the edge's own wavevector, the next band lies 0.38 eV lower. Among the states within 0.1 eV of the edge, that vertical distance falls to about 0.16 eV.", "The remaining notes are on the crystal's structure and ground state.", "In our tests on crystals of molecules, so narrow a gap in r²SCAN+rVV10 was typically 25 to 40% narrower than HSE06's, which may itself be too narrow."], "on_the_method": {"known_error": "We have no test on crystals of molecules or on bands as narrow as its electrons' and holes', whose masses depend strongly on the functional, and whose real carriers often hop as small polarons."}}, "run_times": {"this_property": ["r²SCAN+rVV10 single point with band energies, 5 runs (68 atoms, 18 k-points): from 4 s (bands at 1 k-point) to 1.8 min (bands at 320 k-points) on 16 vCPUs, summing to 3.9 min.", "BoltzTraP2, band interpolation and Boltzmann transport (68 atoms, 5 bands, 266 irreducible k-points): 2 s on 4 vCPUs (Intel Xeon).", "Together these used 63 vCPU-minutes."]}}